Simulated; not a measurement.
{"formula": "Ti2Co2BiSb", "space_group": "Pm", "property": "Bader charges", "method": {"name": "r²SCAN, with Bader's analysis of the density", "program": "our DFT code", "known_error": "In our tests on over 100 crystals, our DFT code's and VASP's mean charges of an element differed by 0.01 e in the median, and by about 0.3 e at most, in perchlorates, where our DFT code's match a calculation with all the electrons."}, "notes": ["A Bader charge is not an oxidation state: in a salt it's usually smaller, and in an alloy it also counts how the atoms share the space.", "Our own script averages the atoms' charges, and gives any maximum of the density on a bond between two like atoms of a non-metal or metalloid to those atoms.", "The values leave out spin–orbit coupling.", "The remaining notes are on the crystal's structure and ground state.", "r²SCAN puts the magnetic metals Cr, Fe and Co too low in energy beside many of their compounds, so one that has been made can seem unstable, most of all where that element is among its competing phases."], "caution": "The crystal's structure or ground state is in some doubt; see the notes after the results.", "values": {"mean_charges_e": {"Ti": 1.35, "Co": -0.92, "Bi": -0.44, "Sb": -0.43}, "mean_basin_volumes_Å3": {"Ti": 11.1, "Co": 15.7, "Bi": 25.8, "Sb": 24.2}}, "structure": {"cell": {"a": 10.252, "b": 4.182, "c": 10.267, "beta": 109.5}, "sites": [["Ti", "1a", 0, 0, 0], ["Ti", "1a", 0.2448, 0, 0.7509], ["Ti", "1a", 0.4966, 0, 0.5038], ["Ti", "1a", 0.7462, 0, 0.2584], ["Ti", "1b", 0.1218, 0.5, 0.3845], ["Ti", "1b", 0.3713, 0.5, 0.1278], ["Ti", "1b", 0.6197, 0.5, 0.8759], ["Ti", "1b", 0.8744, 0.5, 0.6261], ["Co", "1a", 0.0015, 0, 0.752], ["Co", "1a", 0.2444, 0, 0.5075], ["Co", "1a", 0.5018, 0, 0.2585], ["Co", "1a", 0.7463, 0, 0.0022], ["Co", "1b", 0.1236, 0.5, 0.1221], ["Co", "1b", 0.3678, 0.5, 0.8736], ["Co", "1b", 0.6161, 0.5, 0.6236], ["Co", "1b", 0.8725, 0.5, 0.3853], ["Bi", "1a", 0.2466, 0, 0.2548], ["Bi", "1a", 0.4962, 0, 0.0034], ["Bi", "1a", 0.7476, 0, 0.7519], ["Bi", "1b", 0.873, 0.5, 0.1297], ["Sb", "1a", 0.9965, 0, 0.504], ["Sb", "1b", 0.1225, 0.5, 0.876], ["Sb", "1b", 0.371, 0.5, 0.6283], ["Sb", "1b", 0.6213, 0.5, 0.3796]], "relaxed_in": "r²SCAN", "starting_structure": "a calculated one from the Open Quantum Materials Database"}, "ground_state": {"method": "r²SCAN", "program": "our DFT code", "energy_above_hull_meV_per_atom": 2, "magnetic_order": "none"}, "notes_on_the_results": {"notes": ["The remaining notes are on the crystal's structure and ground state.", "Without spin–orbit coupling, a narrow gap in r²SCAN of a compound of Sb, Te, Hg or Tl can be too wide as well as too narrow."]}, "run_times": {"this_property": ["Our DFT code, r²SCAN single point with Bader charges (24 atoms, 100 k-points): 64 s on 16 vCPUs (AMD EPYC)."]}}